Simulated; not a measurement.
{"step": "SiCl2F2* → SiCl2F* + F*", "face": "IrSi(011)", "about": "Part of a network of reactions for the thermal atomic layer deposition of IrSi on itself. The slab was cut from the crystal at rev-vdW-DF2's lattice (a = 5.556, b = 3.295, c = 6.265 Å), and is 7.4 Å thick, with its lowest 50% of atoms held and Si outermost. In rev-vdW-DF2 it had the lowest surface energy, by only 1 to 3%, of 38 endings of 9 low-index faces that aren't polar, each in its smallest cell, at chemical potentials midway between those of the film's equilibria with its two neighbouring solids. In rev-vdW-DF2's tests of this slab with Cl, CO and an adatom, a finer k-mesh than the energies' moved an energy of adsorption by up to 0.03 eV (1.6%), and more held layers by 0.07 eV (4.1%), where the percentages are of those energies' mean size.", "method": "Plane-wave PAW DFT in our DFT code. rev-vdW-DF2 made the structures and vibrations, from starts that learned potentials proposed, and r²SCAN+rVV10, optB88-vdW and RPBE are single points on those structures. optB88-vdW is close kin to rev-vdW-DF2, so their agreement shows little, and RPBE has no dispersion, so it binds large fragments too weakly. A star marks what is adsorbed. Each fragment is alone in its cell on a clean face, where a film that grows is crowded and rough. Energies are electronic, with no zero-point energy unless they say so. The slab is Ir48Si48, with its lowest 48 atoms held, in a cell of 1.57 nm² by 25 Å, with a dipole correction. Its k-mesh is 2×2 shifted for structures and 2×2 shifted for energies, which are extrapolated from a Gaussian smearing of 0.2 eV. Each energy had a search for lower electronic states. rev-vdW-DF2's also tested for a magnet, and the other methods have spin only where it found one. Wavenumbers are with the slab held still, so by the reduced mass the stretch of a bond to one of its atoms is too low, by up to about half where that atom is much the lighter. Reactants and products are each at their lowest found, and apart, from runs that aren't among those timed here. For a metal complex that any cycle doses, a whole silane, H2, O2, O3 and N2O, that is only among the forms in which it lands from the gas. Free molecules and solids were relaxed in rev-vdW-DF2 too, in cells and meshes of their own, and each method has one cutoff for them and the slab. Atoms count as bonded within 1.22 times the sum of their covalent radii plus 0.1 Å, and hollows of different stacking aren't told apart.", "search": "The learned potential PET-MAD began 18 scans and 40 guesses with the bonds half made, and refined the lowest, which it also tried at 24 other places. Another learned potential climbed from 32 copies of the lowest tops. DFT tried 2 of the lowest paths, and a lower one may exist. Moves between sites and conformers are taken to be faster than the step. One calculator jumped between all these structures, which is the likely cause of any warning on its trajectory's energy.", "known_errors": ["Against 15 barriers of small molecules on Ru, Rh, Ir and NiAl, derived from measurements (three are those of functionals that match molecular beams, one of them RPBE), the mean absolute error was 0.41 eV (46% of the mean size) in rev-vdW-DF2, 0.50 (55%) in r²SCAN+rVV10, 0.35 (39%) in optB88-vdW and 0.16 (18%) in RPBE. On average rev-vdW-DF2 put the 7 from the gas 0.56 eV (77%) too low, the 5 splittings on the surface 0.29 eV (31%) too low and the 3 recombinations 0.28 eV (22%) too high. In rev-vdW-DF2, 29 differences between them of over 0.2 eV (0.87 on average) were 58% off, and 86% had the right sign. So rev-vdW-DF2 missed our pass mark (0.2 eV and 25%, with differences under 50% off and 85% right in sign). RPBE met it. Trends between faces are barely tested. No measured case had a halogen, a precursor or a large ligand, or was on Mo or a silicide.", "A random 162 steps were searched again on PET-MAD alone, about three times as hard and from another seed. In rev-vdW-DF2 its top was over 0.1 eV lower (about 14% of a typical barrier) in 24, and that much higher in 11. Only 10 of the lower ones were converged saddles that lead to the products, and those were at most 0.5 eV lower.", "As a test of the program alone, VASP made r²SCAN+rVV10 single points on the same structures for 1099 steps of smaller fragments without spin. Its barriers differed from our DFT code's by a mean 0.004 eV (0.6% of their mean size), and by at most 0.03."], "outcome": "The top is a saddle that was converged on DFT's forces, with a negative curvature along its mode. DFT relaxations from its two sides gave the structures before and after it. Those could stop at 0.05 eV/Å, so either may be a shelf and no true minimum.", "top_above_the_reactants_eV": {"rev-vdW-DF2": 0.8, "r²SCAN+rVV10": 0.77, "optB88-vdW": 0.87, "RPBE": 1.06, "range": "0.29 eV, 33% of their mean size (0.10 eV without RPBE)"}, "top_above_the_free_molecule_eV": {"rev-vdW-DF2": 0.42, "r²SCAN+rVV10": 0.31, "optB88-vdW": 0.39, "RPBE": 1.29, "range": "0.98 eV, 163% of their mean size (0.11 eV without RPBE)", "signs": "agree"}, "reaction_energy_eV": {"rev-vdW-DF2": -1.46, "r²SCAN+rVV10": -1.66, "optB88-vdW": -1.33, "RPBE": -1.15, "range": "0.51 eV, 36% of their mean size (0.33 eV without RPBE)", "signs": "agree"}, "rates": {"about": "By transition-state theory, at kT/h over the highest in free energy of the top and the two sides, with no tunnelling, diffusion or count of equivalent paths. Where two fragments meet, a constant is per site, and is to be multiplied by both coverages. The adsorbate's atoms vibrate harmonically on a rigid slab, with imaginary modes and those under 50 cm⁻¹ raised to that, which understates the entropy of what is loosely bound.", "°C": [200, 300, 400], "forward": {"rev-vdW-DF2_zero_point_change_to_the_top_eV": -0.04, "rev-vdW-DF2_prefactor_over_the_top_at_300_°C_per_s": "9.3e+11", "log10_rate_constant_per_s": {"rev-vdW-DF2": [3.8, 5.3, 6.3], "r²SCAN+rVV10": [4.1, 5.5, 6.5], "optB88-vdW": [3.1, 4.6, 5.8], "RPBE": [1.0, 2.9, 4.3], "range": [3.1, 2.6, 2.2], "range_without_RPBE": [1.0, 0.9, 0.7]}}, "backward": {"rev-vdW-DF2_zero_point_change_to_the_top_eV": -0.01, "rev-vdW-DF2_prefactor_over_the_top_at_300_°C_per_s": "6.2e+12", "log10_rate_constant_per_s": {"rev-vdW-DF2": [-11.2, -7.0, -4.1], "r²SCAN+rVV10": [-13.1, -8.6, -5.4], "optB88-vdW": [-10.6, -6.5, -3.6], "RPBE": [-10.8, -6.6, -3.8], "range": [2.5, 2.1, 1.8], "range_without_RPBE": [2.5, 2.1, 1.8]}}, "from_the_gas": {"about": "Of an ideal gas that is trapped at every collision, and then either leaves or takes this step, on 15 sites a nm².", "collisions_per_site_and_s_at_10_Pa": [6900.0, 6300.0, 5800.0], "log10_chance_per_collision": {"rev-vdW-DF2": [-8.8, -7.9, -7.2], "r²SCAN+rVV10": [-7.6, -6.9, -6.3], "optB88-vdW": [-8.5, -7.6, -7.0], "RPBE": [-18.1, -15.5, -13.7], "range": [10.5, 8.6, 7.4], "range_without_RPBE": [1.2, 1.0, 0.9]}}}, "in_rev-vdW-DF2": {"apart": {"SiCl2F2*": "no bond to the slab", "F*": "F to 1 Si", "SiCl2F*": "Si to 1 Ir; Cl to 1 Si"}, "along_the_path": {"before": {"eV_against_the_top_on_the_structures_mesh": -0.71, "parting_Si2–F3_Å": 1.59, "bonded": "no bond to the slab"}, "top": {"eV_against_the_top_on_the_structures_mesh": 0.0, "parting_Si2–F3_Å": 1.72, "bonded": "F to 1 Si"}, "after": {"eV_against_the_top_on_the_structures_mesh": -2.78, "parting_Si2–F3_Å": 3.39, "bonded": "Si to 2 Ir; F to 1 Si; Cl to 1 Si"}}, "at_the_top": {"bonds_to_the_slab_Å": {"F3–Si(s)": [1.99]}, "own_bonds_Å": {"F1–Si2": 1.61, "Si2–F3": 1.72, "Si2–Cl4": 2.08, "Si2–Cl5": 2.06}, "bader_charge_e": -0.33, "bader_charges_e": {"F1": -0.87, "Si2": 2.87, "F3": -0.91, "Cl4": -0.71, "Cl5": -0.71}, "work_function_eV": {"clean": 4.95, "with_it": 5.17}, "largest_move_of_a_slab_atom_Å": 0.18, "wavenumbers_cm-1": "122i 22 37 48 63 109 154 182 228 275 343 417 491 587 834", "structure_Å": "F1 0.00 0.00 2.38; Si2 -0.36 -1.57 2.42; F3 -1.89 -2.22 1.98; Cl4 -0.83 -1.67 4.44; Cl5 1.16 -2.96 2.34; Si(s) -2.15 -2.32 0.01"}}, "notes": ["SiCl2F2* is taken as it lands from the gas, with no full bond from its Si to the slab. A form with one may be much lower, and may be the one in which it lands on another face.", "Past the top further bonds part, to give SiClF* + Cl* + F*, so the path doesn't end at the equation's products, and any backward rate follows only from detailed balance.", "In RPBE the reactant lies above the free molecule at this structure, so that method's rates here mean little."], "run_times": ["a search for a fragment's poses with the learned potential PET-MAD (101 atoms): 418 s on 16 vCPUs (AMD EPYC).", "a search for a step's saddles with the learned potential PET-MAD (101 atoms): 1,920 s on 16 vCPUs (Intel Xeon).", "rev-vdW-DF2 search for a saddle and its ends in our DFT code, with the learned potential PET-MAD choosing the steps, 2 runs (101 atoms): 1,166 to 2,167 s each on 16 vCPUs (Intel Xeon).", "rev-vdW-DF2 relaxation of a slab in our DFT code (96 atoms): 55 s on 16 vCPUs (AMD EPYC).", "rev-vdW-DF2 single point on a slab in our DFT code, with a search for lower electronic states, 3 runs (96 to 101 atoms): 29 to 364 s each on 16 vCPUs (AMD EPYC).", "r²SCAN+rVV10 single point on a slab in our DFT code, with a search for lower electronic states, 2 runs (96 to 101 atoms): 116 to 176 s each on 16 vCPUs (AMD EPYC).", "optB88-vdW single point on a slab in our DFT code, with a search for lower electronic states, 2 runs (96 to 101 atoms): 31 to 56 s each on 16 vCPUs (AMD EPYC, Intel Xeon).", "RPBE single point on a slab in our DFT code, with a search for lower electronic states, 2 runs (96 to 101 atoms): 21 to 91 s each on 16 vCPUs (AMD EPYC, Intel Xeon).", "searches for saddles and their ends with a learned potential, and not DFT (101 atoms): 8 s on one shared H100.", "rev-vdW-DF2 force constants of an adsorbate by finite differences in our DFT code (101 atoms): 551 s on 16 vCPUs (AMD EPYC)."]}